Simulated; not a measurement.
{"formula": "Cr2Rh9Pd", "space_group": "P4/mmm", "property": "electric field gradients and quadrupole couplings", "method": {"name": "r²SCAN", "program": "dft", "known_error": "In our tests on 74 crystals, none a known magnet or with a U, 83 quadrupole couplings lay typically 10% from the measured ones, but small ones can be far off, and in four salts with nearly degenerate d orbitals Fe's Mössbauer splittings were mostly 1.6 to 3 times too large."}, "notes": ["The gradients are for atoms at rest. Vzz is the tensor's principal value of largest size. A coupling is the size of eQVzz/h, for the isotope's tabulated quadrupole moment Q (Stone, IAEA, INDC(NDS)-0833, 2021). A site's number counts its element's sites in the structure's order.", "The gradients are those of the magnetic state, whose order, uneven filling of the orbitals or slight distortion can give a site a gradient or an asymmetry that the structure's symmetry forbids. Where it makes a site's atoms differ, the largest is given. An NQR line leaves out the hyperfine field of that order, which would split it.", "The remaining notes are on the crystal's structure and ground state.", "r²SCAN puts the magnetic metals Cr, Fe and Co too low in energy beside many of their compounds, so one that has been made can seem unstable, most of all where that element is among its competing phases.", "r²SCAN can give a metal moments that are too large, or that the real one lacks, and can choose the wrong order."], "caution": "Some of these results are doubtful; see the notes after them.", "values": {"sites": {"Cr": {"Vzz_1e21_V_per_m2": -0.5, "asymmetry": 0.0, "Vzz_axis": "along c", "isotope": "53Cr", "quadrupole_coupling_size_MHz": 1.81, "highest_NQR_line_MHz": 0.905}, "Rh1": {"Vzz_1e21_V_per_m2": 1.4, "asymmetry": 0.0}, "Rh2": {"Vzz_1e21_V_per_m2": -2.42, "asymmetry": 0.44}, "Rh3": {"Vzz_1e21_V_per_m2": -2.77, "asymmetry": 0.0}, "Rh4": {"Vzz_1e21_V_per_m2": 0.7, "asymmetry": 0.93}, "Pd": {"Vzz_1e21_V_per_m2": null}}}, "structure": {"cell": {"a": 3.795, "c": 11.421}, "sites": [["Cr", "2g", 0, 0, 0.3332], ["Rh", "1c", 0.5, 0.5, 0], ["Rh", "2e", 0, 0.5, 0.5], ["Rh", "2h", 0.5, 0.5, 0.3355], ["Rh", "4i", 0, 0.5, 0.1719], ["Pd", "1a", 0, 0, 0]], "relaxed_in": "r²SCAN", "starting_structure": "a calculated one from the Alexandria database"}, "ground_state": {"method": "r²SCAN", "program": "dft", "energy_above_hull_meV_per_atom": 17, "magnetic_order": "ferromagnetic"}, "notes_on_the_results": {"notes": ["In 10²¹ V/m², Vzz comes out as −0.7 (asymmetry 0.00) at Pd. That isn't given as a value, since it changes much with the k-points.", "By Löwdin's projections, Cr's d orbitals hold 4.90 electrons, and dxy + dx²−y² − (dxz + dyz)/2 − dz² is −0.03, with z along the axis of Vzz. These counts move charge from anions to cations, so they compare only between sites with like neighbours, and to about 0.03 electron. A positive imbalance makes Vzz more positive, but uneven p orbitals, which aren't counted, often outweigh it.", "At Rh1, Rh2, Rh3 and Rh4, a coarser mesh of k-points may change the gradient by up to a quarter, or by 0.04 × 10²¹ V/m² where it is small.", "Where the asymmetry is near 1, Vzz's sign and axis say little."]}, "run_times": {"this_property": ["r²SCAN single point with electric field gradients, 2 runs (12 atoms, spin-polarised): 24 s (486 k-points) and 51 s (1,152 k-points) on 16 vCPUs (AMD EPYC).", "r²SCAN single point (12 atoms, 648 k-points, spin-polarised): 34 s on 16 vCPUs (AMD EPYC).", "Together these used 29 vCPU-minutes."]}}